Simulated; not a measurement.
{"formula": "BaSr4Al9", "space_group": "R-3m", "property": "Bader charges", "method": {"name": "r²SCAN, with Bader's analysis of the density", "program": "our DFT code", "known_error": "In our tests on over 100 crystals, our DFT code's and VASP's mean charges of an element differed by 0.01 e in the median, and by about 0.3 e at most, in perchlorates, where our DFT code's match a calculation with all the electrons."}, "notes": ["Sites are numbered by element in the order of the structure's list, and are given only where an element's atoms differ by 0.05 e or more.", "A Bader charge is not an oxidation state: in a salt it's usually smaller, and in an alloy it also counts how the atoms share the space.", "Our own script averages the atoms' charges, and gives any maximum of the density on a bond between two like atoms of a non-metal or metalloid to those atoms.", "Electrons between the atoms, as in an electride, count as an atom's unless the density has a maximum there."], "structure": {"cell": {"a": 5.895, "c": 35.868}, "sites": [["Ba", "3a", 0, 0, 0], ["Sr", "6c", 0, 0, 0.1829], ["Sr", "6c", 0, 0, 0.2822], ["Al", "3b", 0, 0, 0.5], ["Al", "6c", 0, 0, 0.3778], ["Al", "18h", 0.1625, 0.8375, 0.1016]], "relaxed_in": "r²SCAN", "starting_structure": "a calculated one, made by putting other elements into a structure from the Materials Project or the Crystallography Open Database and relaxing it with the learned potential PET-OMat"}, "values": {"mean_charges_e": {"Ba": 1.14, "Sr": 1.23, "Al": -0.67}, "charges_of_unlike_sites_e": {"Al1": -0.47, "Al2": -0.98, "Al3": -0.61}, "mean_basin_volumes_Å3": {"Ba": 31.0, "Sr": 20.3, "Al": 27.5}}, "ground_state": {"method": "r²SCAN", "program": "our DFT code", "energy_above_hull_meV_per_atom": 0, "magnetic_order": "none"}, "run_times": {"this_property": ["Our DFT code, r²SCAN single point with Bader charges (14 atoms, 338 k-points): 14 s on 16 vCPUs (AMD EPYC)."]}}